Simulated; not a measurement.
{"formula": "Hg3AsS4Br", "space_group": "P6_3mc", "property": "relaxed structure and ground state", "method": {"name": "LDA", "program": "dft", "in_general": "The crystal is relaxed with density functional theory in a plane-wave PAW code, using LDA, the local density approximation, with spin. DFT starts from a learned potential's guess (PET-MAD or PET-OMat) where that lies near the starting structure, and from the starting structure too where the guess goes far. A few collinear magnetic orders are tried wherever a moment survives, and the relaxation keeps the starting symmetry unless such an order lowers it. All this is at 0 K, for perfectly ordered crystals, without zero-point energy, spin–orbit coupling, a Hubbard U or long-range dispersion forces.", "caveats": ["Its PAW files were made for PBE, and in tests two programs' LDA formation energies typically differed by 0.01 eV per atom, and by 0.02 in oxides."]}, "values": {"volume_Å3_per_atom": 23.41, "density_g_per_cm3": 6.97, "formation_energy_eV_per_atom": -0.238, "band_gap_eV": 1.31, "least_direct_gap_eV": 1.63, "magnetic_order": "none"}, "structure": {"cell": {"a": 7.38, "c": 8.935}, "sites": [["Hg", "6c", 0.4956, 0.5044, 0], ["As", "2a", 0, 0, 0.02], ["S", "2b", "1/3", "2/3", 0.1446], ["S", "6c", 0.1497, 0.8503, 0.3812], ["Br", "2b", "1/3", "2/3", 0.7237]], "relaxed_in": "LDA", "starting_structure": "a measured one from the Crystallography Open Database", "before_relaxation": {"space_group": "P6_3mc", "cell": {"a": 7.43, "c": 9.364}, "sites": [["Hg", "6c", 0.4954, 0.5046, 0], ["As", "2a", 0, 0, 0.018], ["S", "2b", "1/3", "2/3", 0.137], ["S", "6c", 0.1488, 0.8512, 0.3852], ["Br", "2b", "1/3", "2/3", 0.7216]]}}, "measured": ["Measured at an unlisted temperature: a = 7.430 Å and c = 9.364 Å (Inorganic Chemistry, 2000; COD 4321634). The relaxed volume is 5.9% smaller. In the measured cell, the relaxed fractional coordinates put every atom within 0.08 Å of its measured place."], "notes_on_the_results": {"notes": ["Relaxed Hg₃AsS₄Br: space group P6_3mc, 18 atoms in the primitive cell, 23.41 Å³ per atom, 6.97 g/cm³", "Neighbours: Hg has 3 S (1 at 2.44 and 2 at 2.51 Å) and 2 Br at 2.96 and 3.22 Å. As has 3 S at 2.28 Å [AsS₃ trigonal pyramid]. S1 has 3 Hg at 2.44 Å. S2 has 1 As at 2.28 Å and 2 Hg at 2.51 Å. Br has 6 Hg (3 at 2.96 and 3 at 3.22 Å). The shortest Hg–Hg distance is 3.59 Å.", "Formation energy: −0.238 eV per atom, from solid Hg (space group R-3m), grey As (space group R-3m), orthorhombic S₈ (space group Fddd) and solid Br₂ (space group Cmce).", "Magnetism: no moments survive from a start with parallel spins.", "Band gap (LDA): 1.31 eV, indirect, from a point near k = (0.22, 0.2, 0) to a point near k = (0, 0, 0.3). The least direct gap is 1.63 eV, at Γ. Here k is in the reciprocal axes of the conventional cell."]}, "run_times": {"this_calculation": ["The learned potential PET-MAD, first guess at the structure, which DFT may not use (18 atoms): 10 s on 4 vCPUs (AMD EPYC).", "LDA single point (18 atoms, 3×3×3 k-mesh, spin-polarised): 21 s on 4 vCPUs (AMD EPYC).", "LDA relaxation (18 atoms, 3×3×3 k-mesh, 8 steps): 33 s on 4 vCPUs (AMD EPYC).", "LDA relaxation (18 atoms, 5×5×5 k-mesh, 2 steps): 9 s on 16 vCPUs (Intel Xeon).", "LDA single point with band energies, 3 runs (18 atoms, 3×3×3 k-mesh): from 25 s (bands at 14 k-points) to 50 s (bands at 28 k-points) on 4 vCPUs (AMD EPYC), summing to 1.9 min.", "Together these used 14 vCPU-minutes."]}}